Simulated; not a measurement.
{"formula": "GaP", "crystal": "GaP", "space_group": "F-43m", "property": "how much a point defect lowers the lattice thermal conductivity", "of": {"defect": "N on P's site", "site": "4c (0.25, 0.25, 0.25)", "charge": 0, "unpaired_electrons": 0, "guest's_distance_from_that_site_in_r²SCAN_Å": 0.0, "masses_amu": {"N": 14.0, "P": 31.0}, "1e20_per_cm3_as_percent_of_the_atoms": 0.2}, "series": ["Defects on P's site in GaP, at a charge of 0, as scatterers of heat", "N on P's site in GaP, at each charge, as a scatterer of heat", "N on P's site in different crystals, at a charge of 0, as a scatterer of heat"], "method": {"programs": "VASP 6.6.1 for the forces, phono3py 4.13 for three-phonon scattering and the Boltzmann equation, FourPhonon 1.3 for four-phonon scattering, and our own scripts for the sum over the three lowest branches, isotope scattering (by Tamura's formula), relaxations, force constants and T-matrix", "steps": ["The defect's spin and starting structure were taken from a separate search of ours in VASP, among several structures. By that search's energies in r²SCAN, set against HSE06's band edges, this is its stable charge for Fermi levels from 0 to 2.26 eV above the valence-band top, in a gap of 2.26 eV.", "It was relaxed in r²SCAN in supercells of 64 and 216 sites, and from r²SCAN's structure in HSE06 and in PBEsol in 64, each at that method's own lattice constants. Since one k-point can distort a defect in the small supercell, r²SCAN relaxed it there with 4 symmetric ones, and the force that one alone then leaves was taken out of the other two methods' relaxations. Its distances and stretching constants are given for the large supercell in r²SCAN, and for the small one in the other two.", "In each of those, force constants were calculated for the guest and its first neighbours, and for any far-moved or spin-bearing atoms and their neighbours, by moves of ±0.02 Å, with symmetry used for equivalent atoms. In r²SCAN's small supercell that was done for the nearest 17 atoms, out to about the second neighbours, and every method takes the outer ones' part from there. HSE06 and PBEsol take the change from the small supercell to the large one from r²SCAN. Further out, to about 11 Å, the change in the force constants comes from the defect's strain and the pure crystal's third-order constants.", "Each phonon's rate of scattering is the T-matrix's, which holds to all orders for one defect in an endless crystal (after Mingo and others, 2010). It's averaged over the defect's orientations, multiplied by the concentration, and added to the phonon's other rates. A rate that is given for a frequency is a weighted mean over the phonons within about 12% of it, each scaled to it as the fourth power (or within about 20% and as the square, for the pure crystal's). So near a sharp resonance it can be far from the rate at that very frequency. Mass and bonds interfere, so their separate parts don't add up to the whole. A resonance here is a frequency at which one scattering channel's phase shift rises through an odd multiple of π/2, where that channel scatters as strongly as it can. It may be sharp or very broad, and is counted only if the shift goes on by at least 0.1π before it falls back. The shifts are found with the crystal's spectrum smoothed over about 0.2% of its highest frequency, so a resonance that needs a sharper feature of that spectrum, such as a flat band's edge, isn't counted. In 200 tests on coarser grids of frequencies and wavevectors, 96% gave the same result within 3%. In the others the lowest resonance moved by up to 60%, or was found on only one grid.", "The pure crystal was relaxed in each method, at 0 K and with no thermal expansion. HSE06's was relaxed in r²SCAN with the hybrid's change in the forces and stress added, as found in a supercell of 64 atoms.", "Its harmonic force constants come from moving each atom by ±0.02 Å, in r²SCAN in a supercell of 216 atoms. HSE06's and PBEsol's are those, plus the method's own difference from r²SCAN in 64 atoms. Each supercell has one k-point, away from Γ, and a cutoff of 420 eV. The host's Ga has its d shell in the PAW core. The dipoles' long-range part has VASP's Born charges in PBEsol, and the electronic permittivity in r²SCAN from our DFT code. It's multiplied by 1.02 in HSE06 and 0.89 in PBEsol, as fitted to their distant force constants.", "Its third- and fourth-order constants were fitted to the forces in small, randomly shaken supercells, in r²SCAN and in PBEsol. HSE06 has no fit of its own. It takes r²SCAN's, with the third order multiplied by 1.01, the ratio of the two methods' cubic forces in one shaken supercell.", "The conductivity is the lattice's alone, with three-phonon, four-phonon and natural isotope scattering, and is a mean over directions unless one is named. Relaxation times were summed over a mesh of 29,791 wavevectors, except in the three lowest branches, which our own script summed over 6,000 distinct ones that crowd towards Γ. There the three- and four-phonon rates are interpolated, with the three-phonon ones near Γ calculated on meshes two and four times as fine. For longer waves than were calculated, both are taken to fall as the square of the frequency. What the full solution of the Boltzmann equation adds to the relaxation times' result was taken from a mesh of 9,261 wavevectors, and the tunnelling between branches was added."], "known_error": "This method missed our pass mark against measurements at 300 K. For 11 impurities that give few free carriers, r²SCAN's added thermal resistivity is typically off by a factor of 1.6, either way, where the mark was 1.5. The worst three are off by 2.5 to 3, and the conductivity itself typically by 22%. Of 21 pairs of their samples that differ clearly, 15 are in the right order. A twelfth impurity gave no result. The change in the force constants is cut off beyond the nearest atoms, in every method alike. Against r²SCAN's own forces for a frozen sound wave, on ten dopants, that put the bonds' part of the scattering off by about 10% in the middle of the acoustic band, and by a typical factor of 1.5 (2.7 at worst) at the lowest frequencies tested, either way. Against published calculations of 12 defects, r²SCAN's added resistivity is within 40% for nine. For three shallow dopants it's about two to four times smaller than theirs, which we haven't explained."}, "results": {"r²SCAN": {"mean_conductivity_at_300_K_W_per_m_K": {"pure": 103, "1e17 per cm³": 103, "1e18 per cm³": 102, "1e19 per cm³": 99.1, "1e20 per cm³": 78.8, "1e21 per cm³": 40.4}, "defects_per_cm3_that_lower_it_by": {"a tenth": 3.2e+19, "half": 5e+20}, "with_1e20_defects_per_cm3": {"fall_at_300_K_percent": 23, "added_thermal_resistivity_at_300_K_m_K_per_kW": 2.9, "conductivity_at_300_K_with_part_of_the_scattering_W_per_m_K": {"the change of mass alone": 97.6, "the change of the bonds alone": 79.4}, "other_conductivities_W_per_m_K": {"at 200 K": {"pure": 173, "with_defects": 121}, "at 400 K": {"pure": 71.1, "with_defects": 58.1}, "at 600 K": {"pure": 42.1, "with_defects": 37.0}, "with boundaries that limit free paths to 20 nm, at 300 K": {"pure": 8.03, "with_defects": 7.12}, "with boundaries that limit free paths to 100 nm, at 300 K": {"pure": 22.3, "with_defects": 18.1}, "with boundaries that limit free paths to 1000 nm, at 300 K": {"pure": 58.9, "with_defects": 44.8}}, "below_which_half_of_the_heat_is_carried_by_relaxation_times_at_300_K": {"frequency_THz": {"pure": 2.1}, "free_path_nm": {"pure": 770}}, "mean_scattering_rates_of_phonons_at_300_K_per_ns": {"0.5 THz": {"by_the_defects": 0.0014, "by_their_mass_alone": 0.00053, "by_their_bonds_alone": 0.00092, "in_the_pure_crystal": 0.77}, "1 THz": {"by_the_defects": 0.03, "by_their_mass_alone": 0.0089, "by_their_bonds_alone": 0.022, "in_the_pure_crystal": 5.0}, "1.5 THz": {"by_the_defects": 0.25, "by_their_mass_alone": 0.05, "by_their_bonds_alone": 0.21, "in_the_pure_crystal": 3.6}, "2 THz": {"by_the_defects": 1.4, "by_their_mass_alone": 0.19, "by_their_bonds_alone": 1.3, "in_the_pure_crystal": 3.9}, "3 THz": {"by_the_defects": 23, "by_their_mass_alone": 1.8, "by_their_bonds_alone": 22, "in_the_pure_crystal": 28}, "4 THz": {"by_the_defects": 57, "by_their_mass_alone": 1.6, "by_their_bonds_alone": 54, "in_the_pure_crystal": 160}}}, "lowest_resonance": "none up to 4.2 THz, below which over 90% of the pure crystal's heat is carried", "the_guest's_neighbours": [{"to": "4 Ga", "distance_Å": 2.06, "stretching_constant_eV_per_Å2": 4.3}], "P's_neighbours_in_the_pure_crystal": [{"to": "4 Ga", "distance_Å": 2.37, "stretching_constant_eV_per_Å2": 6.4}], "principal_stiffnesses_against_moving_that_atom_alone_eV_per_Å2": {"N": [12.2, 12.2, 12.2], "P in the pure crystal": [13.1, 13.1, 13.1]}}, "HSE06": {"mean_conductivity_at_300_K_W_per_m_K": {"pure": 113, "1e17 per cm³": 113, "1e18 per cm³": 113, "1e19 per cm³": 108, "1e20 per cm³": 84.1, "1e21 per cm³": 41.8}, "defects_per_cm3_that_lower_it_by": {"a tenth": 2.8e+19, "half": 4.2e+20}, "with_1e20_defects_per_cm3": {"fall_at_300_K_percent": 26, "added_thermal_resistivity_at_300_K_m_K_per_kW": 3.0, "conductivity_at_300_K_with_part_of_the_scattering_W_per_m_K": {"the change of mass alone": 107, "the change of the bonds alone": 84.9}, "other_conductivities_W_per_m_K": {"at 200 K": {"pure": 189, "with_defects": 128}, "at 400 K": {"pure": 78.3, "with_defects": 62.3}, "at 600 K": {"pure": 46.7, "with_defects": 40.3}, "with boundaries that limit free paths to 20 nm, at 300 K": {"pure": 8.41, "with_defects": 7.35}, "with boundaries that limit free paths to 100 nm, at 300 K": {"pure": 23.6, "with_defects": 18.7}, "with boundaries that limit free paths to 1000 nm, at 300 K": {"pure": 63.2, "with_defects": 46.7}}, "below_which_half_of_the_heat_is_carried_by_relaxation_times_at_300_K": {"frequency_THz": {"pure": 2.1}, "free_path_nm": {"pure": 840}}, "mean_scattering_rates_of_phonons_at_300_K_per_ns": {"0.5 THz": {"by_the_defects": 0.0016, "by_their_mass_alone": 0.00052, "by_their_bonds_alone": 0.0011, "in_the_pure_crystal": 0.75}, "1 THz": {"by_the_defects": 0.032, "by_their_mass_alone": 0.0086, "by_their_bonds_alone": 0.025, "in_the_pure_crystal": 4.4}, "1.5 THz": {"by_the_defects": 0.26, "by_their_mass_alone": 0.048, "by_their_bonds_alone": 0.22, "in_the_pure_crystal": 3.4}, "2 THz": {"by_the_defects": 1.4, "by_their_mass_alone": 0.18, "by_their_bonds_alone": 1.3, "in_the_pure_crystal": 3.5}, "3 THz": {"by_the_defects": 22, "by_their_mass_alone": 1.8, "by_their_bonds_alone": 21, "in_the_pure_crystal": 24}, "4 THz": {"by_the_defects": 61, "by_their_mass_alone": 1.7, "by_their_bonds_alone": 58, "in_the_pure_crystal": 120}}}, "lowest_resonance": "none up to 4.2 THz, below which over 90% of the pure crystal's heat is carried", "the_guest's_neighbours": [{"to": "4 Ga", "distance_Å": 2.07, "stretching_constant_eV_per_Å2": 4.1}], "P's_neighbours_in_the_pure_crystal": [{"to": "4 Ga", "distance_Å": 2.37, "stretching_constant_eV_per_Å2": 6.7}], "principal_stiffnesses_against_moving_that_atom_alone_eV_per_Å2": {"N": [12.9, 12.9, 12.9], "P in the pure crystal": [13.5, 13.5, 13.5]}}, "PBEsol": {"mean_conductivity_at_300_K_W_per_m_K": {"pure": 98.3, "1e17 per cm³": 98.2, "1e18 per cm³": 97.8, "1e19 per cm³": 93.8, "1e20 per cm³": 71.8, "1e21 per cm³": 36.7}, "defects_per_cm3_that_lower_it_by": {"a tenth": 2.5e+19, "half": 4.1e+20}, "with_1e20_defects_per_cm3": {"fall_at_300_K_percent": 27, "added_thermal_resistivity_at_300_K_m_K_per_kW": 3.8, "conductivity_at_300_K_with_part_of_the_scattering_W_per_m_K": {"the change of mass alone": 92.8, "the change of the bonds alone": 73.0}, "other_conductivities_W_per_m_K": {"at 200 K": {"pure": 168, "with_defects": 110}, "at 400 K": {"pure": 66.4, "with_defects": 52.4}, "at 600 K": {"pure": 38.3, "with_defects": 33.0}, "with boundaries that limit free paths to 20 nm, at 300 K": {"pure": 8.13, "with_defects": 6.94}, "with boundaries that limit free paths to 100 nm, at 300 K": {"pure": 22.0, "with_defects": 16.8}, "with boundaries that limit free paths to 1000 nm, at 300 K": {"pure": 56.3, "with_defects": 40.3}}, "below_which_half_of_the_heat_is_carried_by_relaxation_times_at_300_K": {"frequency_THz": {"pure": 2.0}, "free_path_nm": {"pure": 760}}, "mean_scattering_rates_of_phonons_at_300_K_per_ns": {"0.5 THz": {"by_the_defects": 0.0021, "by_their_mass_alone": 0.00064, "by_their_bonds_alone": 0.0015, "in_the_pure_crystal": 0.88}, "1 THz": {"by_the_defects": 0.047, "by_their_mass_alone": 0.011, "by_their_bonds_alone": 0.036, "in_the_pure_crystal": 3.4}, "1.5 THz": {"by_the_defects": 0.41, "by_their_mass_alone": 0.064, "by_their_bonds_alone": 0.35, "in_the_pure_crystal": 3.5}, "2 THz": {"by_the_defects": 2.7, "by_their_mass_alone": 0.28, "by_their_bonds_alone": 2.4, "in_the_pure_crystal": 5.6}, "3 THz": {"by_the_defects": 49, "by_their_mass_alone": 2.7, "by_their_bonds_alone": 47, "in_the_pure_crystal": 32}, "4 THz": {"by_the_defects": 77, "by_their_mass_alone": 2.1, "by_their_bonds_alone": 75, "in_the_pure_crystal": 110}}}, "lowest_resonance": "none up to 4 THz, below which over 90% of the pure crystal's heat is carried", "the_guest's_neighbours": [{"to": "4 Ga", "distance_Å": 2.07, "stretching_constant_eV_per_Å2": 4.4}], "P's_neighbours_in_the_pure_crystal": [{"to": "4 Ga", "distance_Å": 2.37, "stretching_constant_eV_per_Å2": 6.5}], "principal_stiffnesses_against_moving_that_atom_alone_eV_per_Å2": {"N": [12.1, 12.1, 12.1], "P in the pure crystal": [12.5, 12.5, 12.5]}}}, "agreement": "At 300 K, 1e20 of these defects per cm³ lower the mean conductivity by 23% in r²SCAN, 26% in HSE06 and 27% in PBEsol. So the methods roughly agree on the added resistivity, whose largest value is 1.27 times the smallest. Beside that of the P that it replaces, the guest's mean stiffness is 6% lower in r²SCAN, 4% lower in HSE06 and 3% lower in PBEsol. In every method the change of the bonds alone scatters more than that of mass. None of them has a resonance in the range that was searched.", "structure": {"host": {"cell_in_Å": {"r²SCAN": {"a": 5.467}, "HSE06": {"a": 5.463}, "PBEsol": {"a": 5.474}}, "sites_in_r²SCAN": [["Ga", "4a", 0.0, 0.0, 0.0], ["P", "4c", 0.25, 0.25, 0.25]], "starting_structure": "a measured one from the Crystallography Open Database"}, "the_guest's_place_in_r²SCAN_as_fractions_of_the_cell": [0.25, 0.25, 0.25], "nearby_atoms_in_r²SCAN_in_Å_from_the_guest_with_x_along_a_and_y_in_the_plane_of_a_and_b": [["N", 0.0, 0.0, 0.0], ["Ga", -1.19, -1.19, -1.19], ["Ga", 1.19, 1.19, -1.19], ["Ga", 1.19, -1.19, 1.19], ["Ga", -1.19, 1.19, 1.19], ["P", 2.67, 2.67, 0.0], ["P", -2.67, -2.67, 0.0], ["P", -2.67, 0.0, -2.67], ["P", 0.0, 2.67, -2.67], ["P", 2.67, 0.0, 2.67], ["P", 0.0, -2.67, 2.67], ["P", 2.67, -2.67, 0.0], ["P", 0.0, -2.67, -2.67], ["P", 2.67, 0.0, -2.67], ["P", -2.67, 2.67, 0.0], ["P", -2.67, 0.0, 2.67], ["P", 0.0, 2.67, 2.67]]}, "notes": {"on all the methods": ["These values are for this defect alone, spread at random, with no clusters or precipitates. The higher concentrations may be far more than the crystal can dissolve.", "Spin–orbit coupling is left out.", "In r²SCAN, the added resistivity at 1e20 per cm³ changes by under 0.1% without the finest mesh of wavevectors, by relaxation times, and by 10% if the second neighbours' own force constants come from the strain alone.", "The pure crystal's own force constants and scattering rates were calculated once beforehand, in 113 core-hours, which the runs below leave out."]}, "run_times": ["r²SCAN relaxation in VASP, 2 runs (64 to 216 atoms): 346 to 1,475 s each on 32 vCPUs (AMD EPYC).", "r²SCAN relaxation in VASP (64 atoms): 50 s on 16 vCPUs (AMD EPYC).", "r²SCAN force constants in VASP (64 atoms): 556 s on 16 vCPUs (AMD EPYC).", "the change in the force constants, and the supercell's stability, 4 runs: 2 s each on 4 vCPUs (AMD EPYC).", "r²SCAN force constants in VASP, 2 runs (216 atoms): 1,464 to 1,499 s each on 32 vCPUs (AMD EPYC, Intel Xeon).", "the T-matrix, and the Boltzmann equation in phono3py, 3 runs: 367 to 398 s each on 16 vCPUs (AMD EPYC, Intel Xeon).", "the scattering's phase shifts, for any resonances, 3 runs: 111 to 123 s each on 16 vCPUs (AMD EPYC).", "HSE06 relaxation in VASP (64 atoms): 257 s on 16 vCPUs (AMD EPYC).", "HSE06 force constants in VASP (64 atoms): 1,257 s on 16 vCPUs (AMD EPYC).", "PBEsol relaxation in VASP (64 atoms): 47 s on 16 vCPUs (AMD EPYC).", "PBEsol force constants in VASP (64 atoms): 189 s on 16 vCPUs (AMD EPYC)."]}